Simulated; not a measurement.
{"formula": "Ni15GaGe4", "space_group": "P4/mmm", "property": "Bader charges", "method": {"name": "r²SCAN, with Bader's analysis of the density", "program": "our DFT code", "known_error": "In our tests on over 100 crystals, our DFT code's and VASP's mean charges of an element differed by 0.01 e in the median, and by about 0.3 e at most, in perchlorates, where our DFT code's match a calculation with all the electrons."}, "notes": ["Sites are numbered by element in the order of the structure's list, and are given only where an element's atoms differ by 0.05 e or more.", "A Bader charge is not an oxidation state: in a salt it's usually smaller, and in an alloy it also counts how the atoms share the space.", "Our own script averages the atoms' charges, and gives any maximum of the density on a bond between two like atoms of a non-metal or metalloid to those atoms.", "Electrons between the atoms, as in an electride, count as an atom's unless the density has a maximum there."], "caution": "The crystal's structure or ground state is in some doubt; see the notes after the results.", "structure": {"cell": {"a": 3.534, "c": 17.669}, "sites": [["Ni", "1a", 0, 0, 0], ["Ni", "2e", 0, 0.5, 0.5], ["Ni", "2g", 0, 0, 0.2008], ["Ni", "2g", 0, 0, 0.4002], ["Ni", "4i", 0, 0.5, 0.1005], ["Ni", "4i", 0, 0.5, 0.3002], ["Ga", "1c", 0.5, 0.5, 0], ["Ge", "2h", 0.5, 0.5, 0.1993], ["Ge", "2h", 0.5, 0.5, 0.3999]], "relaxed_in": "r²SCAN", "starting_structure": "a calculated one from the Alexandria database"}, "values": {"mean_charges_e": {"Ni": -0.09, "Ga": 0.46, "Ge": 0.22}, "charges_of_unlike_sites_e": {"Ni1": -0.14, "Ni2": -0.07, "Ni3": -0.08, "Ni4": -0.07, "Ni5": -0.12, "Ni6": -0.07}, "mean_basin_volumes_Å3": {"Ni": 10.7, "Ga": 10.9, "Ge": 12.3}}, "ground_state": {"method": "r²SCAN", "program": "our DFT code", "energy_above_hull_meV_per_atom": 0, "magnetic_order": "ferromagnetic", "kind_of_order_is_decided_in_this_method": false}, "notes_on_the_results": {"notes": ["The remaining notes are on the crystal's structure and ground state.", "The magnetic order is undecided, since the lowest states are too close to rank with confidence. DFT often gives a metal weak moments that the real one lacks, so this one's may not be real."]}, "run_times": {"this_property": ["Our DFT code, r²SCAN single point with Bader charges (20 atoms, 968 k-points, spin-polarised): 4.9 min on 16 vCPUs (Intel Xeon)."]}}